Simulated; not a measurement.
{"formula": "CuIrF6", "space_group": "C2/c", "property": "refractive index and optical absorption", "method": {"name": "r²SCAN by independent particles, moved to HSE06's gap, without excitons, local fields, phonons or spin–orbit coupling", "program": "The DFT code (and the DFT code for the ground state's spin–orbit coupling)", "known_error": "We have no test on magnets, and in our tests on 54 other crystals with direct gaps over 1.2 eV, it missed the refractive index measured below the gap by 3% on average."}, "notes": ["Spin–orbit coupling, which is left out, may change the gap and this spectrum.", "The onsets share the error of HSE06's gap. In our tests on 44 magnetic insulators of 3d metals, HSE06 missed the measured gap, mostly an edge of absorption, by 0.7 eV on average, and was usually too wide.", "Coordinates of k are in the reciprocal axes of the conventional cell.", "The remaining notes are on the crystal's structure and ground state.", "The magnetic orders were compared without spin–orbit coupling, which is strong on Ir, and can change which is lowest.", "r²SCAN can choose the wrong magnetic order, or give one to a crystal that really has none."], "caution": "Some of these results are doubtful; see the notes after them.", "values": {"refractive_index_at_long_wavelengths": 2.07, "electronic_permittivity": 4.28, "refractive_index_at_589_nm": 2.86, "refractive_index_at_589_nm_by_polarisation": {"at 34° from c": 2.6, "along b": 2.85, "at 38° from a": 3.1}, "birefringence_at_long_wavelengths": 0.134, "birefringence_at_589_nm": 0.504, "abbe_number": null, "onset_of_direct_absorption_at_1_per_μm_eV": 2.08, "onset_above_band_gap_eV": 0.08, "onset_of_direct_absorption_at_10_per_μm_eV": 2.17, "direct_absorption_at_589_nm_per_μm": 1.8, "efficiency_of_an_ideal_solar_cell_0.5_μm_thick_by_direct_absorption_percent": 20.3}, "structure": {"cell": {"a": 4.867, "b": 8.532, "c": 9.318, "beta": 93.46}, "sites": [["Cu", "4e", 0, 0.3413, 0.25], ["Ir", "4a", 0, 0, 0], ["F", "8f", 0.1587, 0.1597, 0.1249], ["F", "8f", 0.1774, 0.1633, 0.6254], ["F", "8f", 0.1855, 0.4937, 0.1155]], "relaxed_in": "r²SCAN", "starting_structure": "a calculated one from the Alexandria database"}, "ground_state": {"method": "r²SCAN", "program": "The DFT code, and the DFT code for spin–orbit coupling, in r²SCAN's locally collinear form", "energy_above_hull_meV_per_atom": null, "magnetic_order": "ferromagnetic"}, "notes_on_the_results": {"notes": ["Every transition is moved up by 1.79 eV, which makes the least direct gap 2.06 eV, as in HSE06. The band gap in HSE06 is 2.00 eV, and without phonons nothing is absorbed between the two.", "The transition across r²SCAN's least direct gap, at a point near k = (0, 0.79, 0), is forbidden or nearly so: its Kane energy 2|p|²/m is under 0.01 eV. No transition at that point up to 3.0 eV higher has a mean Kane energy of 1 eV.", "Some polarisation reaches 1 per μm at 2.06 eV, and at 2.16 eV all of them do, a spread of 0.10 eV. The first polarisation lies nearly perpendicular to the bc plane and the last at 19° from c, 74° apart.", "Up to 9 eV, the mean ε₂, smoothed by 0.1 eV, has peaks of 7.0 at 2.8 eV, 0.34 at 4.6 eV and 2.7 at 5.9 eV.", "Light of 589 nm lies above the direct gap, so the index there is the real part of a complex one, which we haven't tested and which can change fast with the wavelength. The mean index doesn't rise from 656 nm to 486, where it is 2.44 and 2.40, so it has no Abbe number.", "Sunlight (AM1.5G) offers 14.5 mA/cm² above the band gap of 2.00 eV, of which a film 500 nm thick on a mirror, with no reflection at its front, absorbs 12.9 by direct transitions. With only the radiative loss of a perfect absorber with that gap, a film's efficiency would be 20.3%. That is as uncertain as the absorption near the edge.", "The shift exceeds the gap that it corrects, so the strength of the absorption near the edge is uncertain. Where that absorption is strong, the index is uncertain too, even at long wavelengths. In a magnet one shift for all transitions is crude, and those within an ion's own shell, which colour many such crystals, are missing. If p, d or f levels of Ir form a band edge, spin–orbit coupling mixes them, which can brighten a weak or forbidden transition, though not one that parity forbids, and can shrink the spread between polarisations.", "The remaining notes are on the crystal's structure and ground state.", "The crystal's relaxation began in space group P-31c with 16 atoms in the primitive cell, and didn't keep that symmetry.", "Without a U, the gap in r²SCAN of a compound with moments on an open d shell can be several times too narrow.", "The two runs' gaps are 0.45 eV with the coupling and 0.29 eV without it, and the gap that is given adds that change to the ground state's own. With the coupling, single spins ended up to 56° from their starting order and axis, so its changes include that.", "With spin–orbit coupling, Ir's spin density can point many ways within each atom, and r²SCAN has no unique form for that. The run with it takes the locally collinear form, which follows the spin's direction at each point. The gap and Ir's spin can depend strongly on that choice, and on the code. The projected form, which is the DFT code's default and takes only the spin along one axis, tends to give narrower gaps, and the multicollinear form wider ones. None is known to be the most accurate."]}, "run_times": {"this_property": ["HSE06 single point with band energies (16 atoms, 45 k-points, bands at 10 k-points, spin-polarised): 59 s on 16 vCPUs (AMD EPYC).", "r²SCAN single point with independent-particle optics (16 atoms, 256 k-points, 134 bands, k·p interpolation between the k-points, spin-polarised): 38 s on 16 vCPUs (AMD EPYC).", "r²SCAN single point with independent-particle optics (16 atoms, 256 k-points, 1 k-point for the optics, 29 empty bands, spin-polarised): 32 s on 16 vCPUs (AMD EPYC).", "Together these used 34 vCPU-minutes."]}}